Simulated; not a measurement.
{"formula": "AgRhO2", "space_group": "R-3m", "property": "Seebeck coefficient against doping and temperature", "of": {"carriers": "electrons"}, "method": {"name": "Boltzmann equation at a constant relaxation time, on HSE06's bands with spin–orbit coupling, as our own script fitted them to its levels and r²SCAN's", "program": "The DFT code and BoltzTraP2 26.3.1", "known_error": "In our tests on 16 doped crystals with gaps under 1 eV in r²SCAN, it missed 66 measured coefficients by 20 μV/K in the median, and nine in ten by under 70."}, "notes": ["BoltzTraP2 interpolated the bands from 475 k-points that symmetry leaves distinct, and misses further points near the edges by about 1 meV.", "Each mass is that of one parabolic band with as many electrons and the same conductivity or Seebeck coefficient.", "The values without an axis are for grains of all orientations side by side.", "While one sign of carrier conducts, the coefficient depends on how the relaxation time changes with energy, and not on its length. The second set of values has scattering in proportion to the density of states, which in doped crystals missed measurements by more, nearly always falling short, and sometimes had the wrong sign.", "Doping only moves the Fermi level in the static crystal's bands, which is crude at 10²¹ per cm³. Phonon drag and polarons are left out, and whether the crystal can be so doped or so heated isn't calculated.", "The remaining notes are on the crystal's structure and ground state.", "r²SCAN puts Cu's and Ag's filled d levels too high, so such a compound's gap is typically 0.8 to 1.5 eV too narrow, and can close."], "caution": "Some of these results are doubtful; see the notes after them.", "structure": {"cell": {"a": 3.075, "c": 18.684}, "sites": [["Ag", "3a", 0, 0, 0], ["Rh", "3b", 0, 0, 0.5], ["O", "6c", 0, 0, 0.1126]], "relaxed_in": "r²SCAN", "starting_structure": "a calculated one from the Materials Project"}, "values": {"net_doping_per_cm3": [1e+18, 1e+19, 1e+20, 1e+21], "seebeck_coefficient_microvolt_per_K": {"300 K": [-566, -368, -182, -54], "600 K": [-658, -460, -266, -101], "900 K": [-712, -514, -318, -140]}, "seebeck_coefficient_with_scattering_by_density_of_states_microvolt_per_K": {"300 K": [-513, -317, -140, -31], "600 K": [-606, -408, -217, -63], "900 K": [-657, -459, -264, -92]}, "seebeck_coefficient_by_axis_microvolt_per_K": {"a": {"300 K": [-566, -369, -182, -54], "600 K": [-658, -460, -266, -102], "900 K": [-712, -514, -318, -141]}, "c": {"300 K": [-565, -368, -182, -53], "600 K": [-657, -459, -265, -100], "900 K": [-711, -512, -316, -138]}}, "conductivity_over_relaxation_time_1e18_per_ohm_m_s": {"300 K": [0.054, 0.54, 5.3, 49], "600 K": [0.052, 0.52, 5.1, 48], "900 K": [0.049, 0.49, 4.9, 46]}, "conductivity_over_relaxation_time_by_axis_1e18_per_ohm_m_s": {"a": {"300 K": [0.052, 0.52, 5.1, 48], "600 K": [0.05, 0.5, 4.9, 47], "900 K": [0.048, 0.48, 4.7, 45]}, "c": {"300 K": [0.058, 0.58, 5.7, 53], "600 K": [0.055, 0.55, 5.5, 51], "900 K": [0.053, 0.53, 5.2, 49]}}, "fermi_level_above_the_conduction_band_bottom_eV": {"300 K": [-0.11, -0.04, 0.03, 0.19], "600 K": [-0.27, -0.15, -0.02, 0.18], "900 K": [-0.45, -0.27, -0.08, 0.16]}, "conductivity_mass_in_electron_masses": {"300 K": [0.52, 0.53, 0.53, 0.57], "600 K": [0.55, 0.55, 0.55, 0.58], "900 K": [0.57, 0.57, 0.57, 0.61]}, "seebeck_mass_in_electron_masses": {"300 K": [1.7, 1.8, 1.8, 1.8], "600 K": [1.8, 1.8, 1.8, 1.8], "900 K": [1.8, 1.8, 1.8, 1.8]}, "highest_power_factor_over_relaxation_time_1e10_W_per_m_K2_s": {"300 K": 19, "600 K": 52, "900 K": 91}, "doping_at_that_power_factor_per_cm3": {"300 K": 2e+20, "600 K": 6e+20, "900 K": 1e+21}, "seebeck_coefficient_at_that_power_factor_microvolt_per_K": {"300 K": -132, "600 K": -134, "900 K": -140}, "gap_of_these_bands_eV": 2.12}, "ground_state": {"method": "r²SCAN", "program": "dft", "energy_above_hull_meV_per_atom": 0, "magnetic_order": "none"}, "notes_on_the_results": {"notes": ["The bands are r²SCAN's, corrected by a fit to HSE06's own levels at 67 k-points. Near the edges the fit misses a point that is left out of it by about 4 meV, on average.", "The bands have a gap of 2.12 eV, against a gap of 0.87 eV in r²SCAN with spin–orbit coupling.", "Within 0.3 eV of their bottom, the conduction bands have minima at a point near k = (0, 0.31, 0.94) (6 valleys). Here k is in the reciprocal axes of the conventional cell. Valleys with a barrier of under 15 meV between them count as one.", "The highest power factor is sought among the dopings of 10¹⁷ to 10²¹ per cm³ that give the coefficient the carriers' own sign, and leave the Fermi level within 0.5 eV of the gap. At 900 K it is still rising at one of those limits."]}, "run_times": {"this_property": ["r²SCAN+SOC single point with band energies, 3 runs (4 atoms, 432 k-points): from 7 s (bands at 21 k-points) to 13 s (bands at 88 k-points) on 4 vCPUs (AMD EPYC), summing to 29 s.", "r²SCAN+SOC single point with band energies, 3 runs (4 atoms, 432 k-points): from 8 s (bands at 139 k-points) to 11 s (bands at 143 k-points) on 16 vCPUs (AMD EPYC), summing to 28 s.", "Gaussian-process model of a hybrid's correction to the bands, 3 runs: 1 to 2 s each on 4 vCPUs (AMD EPYC), summing to 5 s.", "HSE06+SOC single point with band energies, 2 runs (4 atoms, 196 k-points, light settings): 33 s (bands at 22 k-points) and 33 s (bands at 17 k-points) on 16 vCPUs (AMD EPYC).", "BoltzTraP2, band interpolation and Boltzmann transport (4 atoms, 4 bands, 475 irreducible k-points): 10 s on 4 vCPUs (AMD EPYC).", "BoltzTraP2, band interpolation and search for valleys (4 atoms, 4 bands, 475 irreducible k-points): 7 s on 4 vCPUs (AMD EPYC).", "Together these used 28 vCPU-minutes."]}}